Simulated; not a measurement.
{"formula": "Ti4SnP2S", "space_group": "P-6m2", "property": "optical response and colour of a metal", "method": {"name": "r²SCAN", "program": "dft", "known_error": "In our tests on 21 metals, its reflectance near 633 nm missed the measured one by 4 percentage points in the median, but by 19 to 28 in copper, TiN and AuAl₂, and in an earlier test by 38 in VN."}, "notes": ["The spectrum is that of independent particles, without local fields or spin–orbit coupling. The free electrons' damping isn't calculated, but taken as 0.1 eV. The transitions between bands are smeared by 0.1 eV, and their lifetimes, which would smooth peaks and dips, are left out.", "A reflectance is a flat surface's at normal incidence, and the colour is that of its mirror reflection in daylight. They and ε are means over polarisations. The film is free-standing and has that mean ε, and the sunlight is AM1.5G. The sphere is far smaller than the wavelength, and a value for a range is a mean over photon energy.", "The lowest plasmon is taken as the first energy at which ε₁ rises through zero with an ε₂ under 2, or under 5 if that zero is sharp. The strongest peak of energy loss can lie far higher. Over 8 eV ε₁ often grazes zero, so the plasmon can be many eV wide, and another zero could have counted. Its energy hasn't been tested against measurement."], "values": {"unscreened_plasma_energy_of_free_electrons_eV": 3.22, "least_unscreened_plasma_energy_over_polarisations_eV": 2.26, "polarisation_of_plasmon_and_onset": "across c", "lowest_plasmon_eV": 19.25, "interband_onset_eV": null, "reflectance_percent": {"450 nm": 43, "550 nm": 46, "633 nm": 54, "650 nm": 56}, "permittivity_at_633_nm": {"ε1": -3.5, "ε2": 15}, "interband_ε2": {"0.5 eV": 58, "0.75 eV": 44, "1 eV": 33, "1.25 eV": 28, "1.5 eV": 28, "2 eV": 14, "3 eV": 12, "5 eV": 9.0}, "plasmonic_quality_−ε1/ε2_at_633_nm": 0.24, "colour_CIELAB": {"L*": 75, "a*": 1, "b*": 4, "C*": 5}, "sunlight_absorbed_by_an_opaque_piece_percent": 44, "daylight_through_a_10_nm_film_percent": 31, "width_of_hyperbolic_range_eV": 0.0, "absorption_of_a_small_sphere_in_water_um2_per_um3": {"400 to 700 nm": 18, "700 to 1350 nm": 5.1}, "mean_interband_ε2_from_800_to_2500_nm": 36}, "structure": {"cell": {"a": 3.506, "c": 12.573}, "sites": [["Ti", "2g", 0, 0, 0.3735], ["Ti", "2h", "1/3", "2/3", 0.1668], ["Sn", "1a", 0, 0, 0], ["P", "2i", "2/3", "1/3", 0.2672], ["S", "1d", "1/3", "2/3", 0.5]], "relaxed_in": "r²SCAN", "starting_structure": "a calculated one from the Open Quantum Materials Database"}, "ground_state": {"method": "r²SCAN", "program": "dft", "energy_above_hull_meV_per_atom": 54, "magnetic_order": "none"}, "notes_on_the_results": {"notes": ["The free electrons' plasma energy is 3.22 eV (3.6 across c and 2.3 along c). The plasmon is given for light polarised across c, where the crystal conducts best. That polarisation's ε₁ first rises through zero at 0.82 eV, but with an ε₂ of 34 that is too damped to count as a plasmon. The lowest zero that is sharp, or has little loss, is the plasmon at 19.25 eV. By axis, the lowest plasmons are: none under 8 eV (a zero at 0.82 eV is too damped) across c and 6.83 eV (a zero at 0.16 eV is too damped) along c.", "For light polarised across c, the ε₂ of the transitions between bands is already over 1 at 0.3 eV, the lowest energy that is looked at, so no onset is given. A clear window, in which it stays under 1 just above the plasmon, is looked for only where the plasmon lies under 5 eV.", "At 633 nm, depending on the polarisation, it reflects 56% across c and 50% along c, a contrast of 5 points by the unrounded values.", "The absorption of a small sphere of it in water has no strong, clear peak between 0.5 and 5 eV, but rises to 51 μm² per μm³ by 5 eV. The sphere's plasmon needs ε₁ near −3.5 and a small ε₂.", "From 4.34 eV to 5.14 eV, ε₁ is negative for one polarisation and positive for another, and that is the widest of several such stretches. But to count as hyperbolic it has to be larger in size than ε₂ in both, and no such range is 0.05 eV wide. Within that stretch it comes nearest at 4.96 eV, where ε is 1.4 + 9.4i across c and −2.2 + 7.5i along c."]}, "run_times": {"this_property": ["r²SCAN single point with independent-particle optics (8 atoms, 576 k-points, 103 bands, k·p interpolation between the k-points): 2.0 min on 4 vCPUs (Intel Xeon)."]}}